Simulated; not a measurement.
{"formula": "TiPt2Zn3", "space_group": "C2/m", "property": "orbital make-up of the electronic states", "method": {"name": "r²SCAN, with Löwdin's projections of the states", "program": "our DFT code", "known_error": "In our tests on 61 crystals, our DFT code and VASP agreed within 0.05 eV on a centre and 1 point on a share nine times in ten, but another choice of orbitals often changes a share by 10 to 60% of itself, and typically moves a centre by 0.1 eV, or by 0.3 for an early metal's d and 0.7 for a metal's p."}, "notes": ["Our DFT code projects the states on free atoms' orbitals, made orthogonal by Löwdin's method, and our own script averages over energy, so counts and shares are approximate.", "A shell's centre is the mean energy of the middle 80% of its filled states, over all its element's atoms, and its marks are the means around their 10% and 90% points. Its count includes its share of the bonds, so a formally empty shell has one too.", "In our tests against measurement (in arXiv:1505.05245 and arXiv:2007.11150), r²SCAN put the d states of Zn and Cd 1.6 to 3.2 eV too high.", "Energies are from the Fermi level, and states are counted down to −12 eV, or −17 for Ti 3d and Zn 3d. A shell may have gaps between its marks, so its centre is a mean and needn't be a level. Weight in a distant band can pull a mark far out, and the centre too.", "Densities of states are of both spins, and are converged to about 5%, except beside narrow peaks and in dips. Those at the Fermi level are averaged over about 0.1 eV, so beside a steep edge they take in its tail.", "The rest of the states lies in shells that aren't named, such as most elements' outer s, or in no orbital, as between the atoms. Most metals' empty p shells aren't projected on, so their neighbours' counts and shares take in part of that weight.", "These states are calculated without spin–orbit coupling, which would split Pt 5d."], "values": {"filled_shells": {"Ti 3d": {"electrons_per_atom": 3.0, "centre_eV": -2.67, "lower_mark_eV": -5.9, "upper_mark_eV": -0.4}, "Pt 5d": {"electrons_per_atom": 9.1, "centre_eV": -4.07, "lower_mark_eV": -6.1, "upper_mark_eV": -2.3}, "Zn 3d": {"electrons_per_atom": 10.0, "centre_eV": -7.88, "lower_mark_eV": -8.4, "upper_mark_eV": -7.1}}, "states_at_the_fermi_level_per_eV_per_atom": 0.29, "mean_states_per_eV_per_atom_in_ranges_from_the_fermi_level": {"−1.5 to 0 eV": 0.35, "−0.3 to 0 eV": 0.27, "0 to 0.3 eV": 0.45, "0 to 1.5 eV": 0.68}, "shares_at_the_fermi_level_percent": {"Ti 3d": 48, "Pt 5d": 16, "Zn 3d": 1, "the rest": 35}, "states_at_the_fermi_level_per_eV_per_atom_of_its_element": {"Ti 3d": 0.83, "Pt 5d": 0.14, "Zn 3d": 0.006}}, "structure": {"cell": {"a": 14.107, "b": 3.737, "c": 7.937, "beta": 123.81}, "sites": [["Ti", "4i", 0.0945, 0, 0.2174], ["Pt", "4i", 0.2406, 0, 0.6256], ["Pt", "4i", 0.4222, 0, 0.0553], ["Zn", "4i", 0.0798, 0, 0.7051], ["Zn", "4i", 0.2512, 0, 0.1206], ["Zn", "4i", 0.4162, 0, 0.5417]], "relaxed_in": "r²SCAN", "starting_structure": "a calculated one from the Alexandria database"}, "ground_state": {"method": "r²SCAN", "program": "our DFT code", "energy_above_hull_meV_per_atom": 36, "magnetic_order": "none"}, "notes_on_the_results": {"notes": ["Within 1.5 eV of the Fermi level the density of states, per eV and atom and averaged over about 0.1 eV, is highest (0.88) at +1.15 eV. Within 1.5 eV of the Fermi level it is lowest (0.27) at −0.20 eV."]}, "run_times": {"this_property": ["Our DFT code, r²SCAN single point with density of states (12 atoms, 11×11×11 k-mesh, 19×19×19 k-mesh for the density of states): 3.4 min on 16 vCPUs (AMD EPYC)."]}}